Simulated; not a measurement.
{"film": "amorphous In–Ga oxide (In:Ga = 2:1)", "defect": "none", "method": "Plane-wave PAW DFT in VASP 6.6.1, with the potentials In_d, Ga_d_GW, Zn, O and H, at 450 eV, in a periodic amorphous cell of about 72 metal atoms, made self-consistent at the one k-point (¼, ¼, ¼). Each run begins with a rough one in PBEsol, which in a charged cell gives a BRMIX warning, as it starts from neutral atoms. Every run is a single point at a structure that r²SCAN relaxed in our DFT code, in a cell that a learned potential had quenched. r²SCAN and LAK are meta-GGAs, and HSE06 is a screened hybrid. A shift is a core electron's binding energy, as XPS sees it, less its element's mean in the perfect cell. An initial-state shift has no hole, and is that of the depth of r²SCAN's 1s level, for the metals too. A shift with the hole comes from the cost in total energy of taking an electron from one atom's O 1s, In 3d, Ga 2p or Zn 2p shell and out of the cell, while the valence electrons relax, without spin, and the atoms and the other core electrons are held. That cost less the 1s level's depth is set against its mean over eight O, or two atoms of that metal, drawn at random from the perfect cell, and the difference is added to the initial-state shift. So a cell's drawn atoms of one element have the same mean shift in every method, and the methods' agreement on the metals is partly by construction. The crystals were relaxed in r²SCAN in VASP, and then run likewise. In, Ga and Zn count as bonded to O within 2.65, 2.35 and 2.5 Å, and to H within 2.45, 2.2 and 2.25, and H to O within 1.3.", "film's_making": "The film is modelled by 8 cubic, periodic and stoichiometric cells of 180 atoms, with no surface and no hydrogen of their own. A learned potential cooled each from a melt, at 10 K/ps from 1,900 to 700 K, at no pressure. r²SCAN relaxed the cells to zero pressure, though a cube keeps a shear stress of about 1 GPa, and aged them: it put a vacancy (neutral, and +2) or a proton at each O, or a hydride beside each metal atom, relaxed, undid that and relaxed again, and kept any form that was over 0.04 eV lower with no O–O or metal–metal bond. A wider search can still find lower ones. A sputtered or ALD film isn't made so, and its structure may differ.", "known_errors": "An initial-state shift can have the wrong sign beside a defect: in our first 450 or so defects, r²SCAN's hole added 0.4 to 1.0 eV at a hydroxyl, and took 0.3 to 1.0 eV from a metal with trapped electrons, 0.2 ± 0.1 from a hydride's metal and 0.1 ± 0.2 from an O beside a vacancy. Beside a charged defect that was alone, with no free carriers, the shifts would be roughly 0.2 eV higher for each positive charge and lower for each negative one, which can be 100% of them, and that isn't added. The few drawn atoms leave the zero of the shifts with a hole unsure by about 0.04 eV, or 8% of a shift of 0.5 eV. In five defects' cells, a cutoff of 600 eV or four k-points moved r²SCAN's shifts by at most 0.01 eV, or 2% of their mean size. Between gases, such shifts were within about 5% of those of PySCF with all electrons, though each metal had only two or three gases. No larger cell was tried, and no second code has repeated a film.", "lab_check": "Against hydroxyls' measured O 1s shifts in eight crystalline hydroxides and oxyhydroxides, r²SCAN's were 14% (0.16 eV) off on average, mostly too small, which passes our bar of 25%. LAK's and HSE06's were 12% off. In amorphous InGaZnO₄, ZnGa₂O₄ and ZnAl₂O₄, seven separations of O 1s from a metal's line, less the same in that metal's own oxide, were 92% (0.23 eV) off in r²SCAN, which misses that bar, though the sources themselves scatter by 0.1 to 0.3 eV. The shifts of metal–metal bonds in GaSe and InSe had the right sign and were 33% too small, but are too few for a test. No shift at a vacancy or a hydride was checked.", "series": "XPS shifts: perfect cells of amorphous In–Ga oxide (In:Ga = 2:1)", "cell": {"name": "cell 6", "atoms": "In48 Ga24 O108", "side_Å": 13.28, "film's_density_g/cm³": 6.44}, "atoms": [{"line": "In 3d of atom 5", "neighbours": "O at 2.13, 2.13, 2.16, 2.19, 2.25 and 2.29 Å; nearest metal Ga at 3.08 Å", "initial-state_shift_in_r²SCAN_eV": -0.28, "shift_with_the_hole_eV": {"r²SCAN": -0.28, "LAK": -0.27, "HSE06": -0.29}}, {"line": "In 3d of atom 21", "neighbours": "O at 2.07, 2.07, 2.07, 2.11 and 2.34 Å; nearest metal Ga at 3.09 Å", "initial-state_shift_in_r²SCAN_eV": -0.01, "shift_with_the_hole_eV": {"r²SCAN": -0.02, "LAK": -0.03, "HSE06": 0.0}}, {"line": "Ga 2p of atom 68", "neighbours": "O at 1.84, 1.88, 1.88 and 1.91 Å; nearest metal In at 3.17 Å", "initial-state_shift_in_r²SCAN_eV": 0.03, "shift_with_the_hole_eV": {"r²SCAN": 0.02, "LAK": 0.01, "HSE06": 0.02}}, {"line": "Ga 2p of atom 70", "neighbours": "O at 1.84, 1.87, 1.89, 1.99 and 2.16 Å; nearest metal Ga at 2.86 Å", "initial-state_shift_in_r²SCAN_eV": 0.04, "shift_with_the_hole_eV": {"r²SCAN": 0.05, "LAK": 0.06, "HSE06": 0.05}}, {"line": "O 1s of atom 77", "neighbours_(and_how_many_O_each_metal_has)": "Ga at 1.85 Å (4 O), In at 2.08 Å (4 O), In at 2.16 Å (6 O)", "initial-state_shift_in_r²SCAN_eV": 0.07, "shift_with_the_hole_eV": {"r²SCAN": 0.21, "LAK": 0.24, "HSE06": 0.21}}, {"line": "O 1s of atom 86", "neighbours_(and_how_many_O_each_metal_has)": "Ga at 1.85 Å (4 O), In at 2.14 Å (5 O), In at 2.32 Å (6 O), In at 2.33 Å (6 O)", "initial-state_shift_in_r²SCAN_eV": 0.14, "shift_with_the_hole_eV": {"r²SCAN": 0.17, "LAK": 0.16, "HSE06": 0.18}}, {"line": "O 1s of atom 96", "neighbours_(and_how_many_O_each_metal_has)": "In at 2.05 Å (4 O), Ga at 2.16 Å (5 O), In at 2.19 Å (5 O), In at 2.53 Å (6 O)", "initial-state_shift_in_r²SCAN_eV": 0.25, "shift_with_the_hole_eV": {"r²SCAN": 0.09, "LAK": 0.08, "HSE06": 0.09}}, {"line": "O 1s of atom 104", "neighbours_(and_how_many_O_each_metal_has)": "Ga at 1.89 Å (5 O), Ga at 1.98 Å (5 O), In at 2.12 Å (5 O)", "initial-state_shift_in_r²SCAN_eV": -0.16, "shift_with_the_hole_eV": {"r²SCAN": -0.03, "LAK": -0.01, "HSE06": -0.04}}, {"line": "O 1s of atom 129", "neighbours_(and_how_many_O_each_metal_has)": "In at 2.09 Å (5 O), In at 2.11 Å (6 O), In at 2.28 Å (6 O), In at 2.46 Å (6 O)", "initial-state_shift_in_r²SCAN_eV": -0.41, "shift_with_the_hole_eV": {"r²SCAN": -0.53, "LAK": -0.56, "HSE06": -0.53}}, {"line": "O 1s of atom 130", "neighbours_(and_how_many_O_each_metal_has)": "In at 2.07 Å (5 O), In at 2.07 Å (5 O), In at 2.09 Å (6 O)", "initial-state_shift_in_r²SCAN_eV": -0.44, "shift_with_the_hole_eV": {"r²SCAN": -0.44, "LAK": -0.45, "HSE06": -0.43}}, {"line": "O 1s of atom 159", "neighbours_(and_how_many_O_each_metal_has)": "In at 2.05 Å (5 O), In at 2.13 Å (6 O), In at 2.17 Å (6 O)", "initial-state_shift_in_r²SCAN_eV": -0.14, "shift_with_the_hole_eV": {"r²SCAN": -0.23, "LAK": -0.21, "HSE06": -0.24}}, {"line": "O 1s of atom 172", "neighbours_(and_how_many_O_each_metal_has)": "Ga at 1.84 Å (4 O), In at 2.14 Å (5 O), In at 2.15 Å (6 O)", "initial-state_shift_in_r²SCAN_eV": -0.14, "shift_with_the_hole_eV": {"r²SCAN": -0.06, "LAK": -0.05, "HSE06": -0.06}}], "initial-state_shifts_of_all_its_atoms_in_r²SCAN_eV": {"In": {"atoms": 48, "standard_deviation": 0.21, "least": -0.54, "most": 0.51, "mean_by_neighbours,_where_three_or_more_have_them": {"the 20 with 5 O": 0.02, "the 26 with 6 O": -0.02}}, "Ga": {"atoms": 24, "standard_deviation": 0.23, "least": -0.41, "most": 0.52, "mean_by_neighbours,_where_three_or_more_have_them": {"the 11 with 4 O": -0.06, "the 12 with 5 O": 0.07}}, "O": {"atoms": 108, "standard_deviation": 0.29, "least": -0.64, "most": 0.8, "mean_by_neighbours,_where_three_or_more_have_them": {"the 3 with Ga3": -0.04, "the 28 with In2Ga": -0.15, "the 11 with In2Ga2": 0.27, "the 14 with In3": -0.18, "the 25 with In3Ga": 0.15, "the 14 with In4": 0.06, "the 13 with InGa2": -0.04}}}, "mean_binding_energy_of_O_1s_less_a_metal_line's,_less_the_same_in_its_crystalline_oxide_eV": {"In 3d, against In₂O₃": {"r²SCAN": -0.05, "LAK": -0.04, "HSE06": -0.06}, "Ga 2p, against β-Ga₂O₃": {"r²SCAN": -0.43, "LAK": -0.4, "HSE06": -0.43}}, "mean_seconds_for_one_hole_on_16_vCPUs,_with_the_last_two_starting_from_r²SCAN's_orbitals": {"the start in PBEsol": 260, "r²SCAN": 404, "LAK": 598, "HSE06": 2492}, "run_times": ["r²SCAN ground state, with core levels and field gradients, in VASP (180 atoms): 545 s on 16 vCPUs (Intel Xeon).", "single points with a core hole in r²SCAN, then LAK, then HSE06, in VASP, 12 runs (180 atoms): 2,433 to 4,739 s each on 16 vCPUs (AMD EPYC).", "LAK ground state, with core levels and field gradients, in VASP (180 atoms): 870 s on 16 vCPUs (AMD EPYC).", "HSE06 ground state, with core levels and field gradients, in VASP (180 atoms): 2,850 s on 16 vCPUs (AMD EPYC)."]}